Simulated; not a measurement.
{"formula": "BiCdO2Cl", "space_group": "P2_1/m", "property": "relaxed structure and ground state", "method": {"name": "r²SCAN+D3", "program": "dft", "in_general": "The crystal is relaxed with density functional theory in a plane-wave PAW code, using r²SCAN+D3, with spin. That is r²SCAN, a meta-GGA functional, with the D3(BJ) correction for dispersion forces. DFT starts from a learned potential's guess (PET-MAD or PET-OMat) where that lies near the starting structure, and from the starting structure too where the guess goes far. A few collinear magnetic orders are tried wherever a moment survives, and the relaxation keeps the starting symmetry unless such an order lowers it. All this is at 0 K, for perfectly ordered crystals, without zero-point energy, spin–orbit coupling or a Hubbard U. D3 adds an attraction between pairs of atoms, whose strength goes by their elements and their numbers of neighbours. It is used with Becke–Johnson damping and without its three-body term. D4 has one, but its pair terms differ too, since they depend on charges and have other fitted numbers. In the binding between layers, chains or molecules, that difference outweighed the triples in about half of 38 crystals that we compared. For some elements the pairs' strength can change abruptly with the number of neighbours, which put steps of up to 75 meV per atom in the energies of their measured crystals as we scaled the cells. Such steps turned up with Cr, Mn, Fe, Co, Ni, Ge, Mo, Tc, Ru, Pd, In, Sn, W, Re, Tl and Pb, though seldom with some of them.", "caveats": ["Spin–orbit coupling, which is left out, may narrow this gap. In our tests on 266 insulators with bismuth, pooled over methods from PBE and r²SCAN to hybrids and G₀W₀, it took 0.45 eV off the gap in the median, and up to 1.7."]}, "values": {"volume_Å3_per_atom": 18.6, "density_g_per_cm3": 6.94, "formation_energy_eV_per_atom": -1.417, "band_gap_eV": 3.5, "least_direct_gap_eV": 3.61, "magnetic_order": "none"}, "structure": {"cell": {"a": 6.048, "b": 4.135, "c": 7.589, "beta": 101.52}, "sites": [["Bi", "2e", 0.1922, 0.25, 0.4055], ["Cd", "2e", 0.1616, 0.25, 0.9081], ["O", "2e", 0.9563, 0.25, 0.5923], ["O", "2e", 0.9878, 0.25, 0.1466], ["Cl", "2e", 0.5433, 0.25, 0.8163]], "relaxed_in": "r²SCAN+D3", "starting_structure": "a measured one from the Crystallography Open Database", "before_relaxation": {"space_group": "P2_1/m", "cell": {"a": 6.059, "b": 4.14, "c": 7.588, "beta": 101.53}, "sites": [["Bi", "2e", 0.1899, 0.25, 0.4046], ["Cd", "2e", 0.1637, 0.25, 0.9092], ["O", "2e", 0.945, 0.25, 0.6], ["O", "2e", 0.987, 0.25, 0.136], ["Cl", "2e", 0.536, 0.25, 0.8182]]}}, "measured": ["Measured at 293 K: a = 6.059 Å, b = 4.140 Å, c = 7.588 Å and β = 101.53° (Kirik et al., Acta Crystallographica C, 2001; COD 2012362). The relaxed volume is 0.3% smaller. In the measured cell, the relaxed fractional coordinates put every atom within 0.10 Å of its measured place."], "notes_on_the_results": {"notes": ["Relaxed BiCdO₂Cl: space group P2_1/m, 10 atoms in the primitive cell, 18.60 Å³ per atom, 6.94 g/cm³", "Neighbours: Bi has 4 O (1 at 2.10, 1 at 2.20 and 2 at 2.26 Å) and 2 Cl at 3.28 Å [1 more Cl at 3.40 Å]. Cd has 4 O (2 at 2.26, 1 at 2.27 and 1 at 2.47 Å) and 3 Cl (1 at 2.54 and 2 at 3.22 Å) [1 more Cl at 3.66 Å]. O1 has 3 Bi (1 at 2.20 and 2 at 2.26 Å) and 1 Cd at 2.47 Å. O2 has 1 Bi at 2.10 Å and 3 Cd (2 at 2.26 and 1 at 2.27 Å). Cl has 3 Cd (1 at 2.54 and 2 at 3.22 Å) and 2 Bi at 3.28 Å. The shortest Cd–Cd distance is 3.34 Å, Bi–Cd 3.53 Å and Bi–Bi 3.62 Å.", "The strongest bonds, judged by their lengths, form layers, but the longer bonds between those, of which the shortest is Cd–Cl at 3.22 Å, add up to enough for the network to count as three-dimensional. They wouldn't if all were about 0.1 Å longer, so calling it three-dimensional says little about how firmly the layers hold.", "Formation energy: −1.417 eV per atom, from rhombohedral Bi (space group R-3m), hcp Cd (space group P6_3/mmc), O₂ molecules and Cl₂ molecules.", "Magnetism: no moments survive from a start with parallel spins.", "Band gap (r²SCAN+D3): 3.50 eV, indirect, from a point near k = (0.2, 0, 0.25) to the zone-boundary point k = (0, 0, 0.5). At their nearest, the two edges' k-points lie 0.27 Å⁻¹ apart. The least direct gap is 3.61 eV, at the zone-boundary point k = (0, 0, 0.5). Spin–orbit coupling, which is left out, may narrow this gap. In our tests on 266 insulators with bismuth, pooled over methods from PBE and r²SCAN to hybrids and G₀W₀, it took 0.45 eV off the gap in the median, and up to 1.7. Here k is in the reciprocal axes of the conventional cell."]}, "run_times": {"this_calculation": ["r²SCAN+D3 single point (10 atoms, 48 k-points, spin-polarised): 10 s on 4 vCPUs (Intel Xeon).", "r²SCAN+D3 relaxation (10 atoms, 48 k-points, 8 steps): 30 s on 4 vCPUs (Intel Xeon).", "r²SCAN+D3 relaxation (10 atoms, 200 k-points, 2 steps): 6 s on 16 vCPUs (AMD EPYC).", "r²SCAN+D3 single point with band energies (10 atoms, 48 k-points, bands at 121 k-points): 8 s on 16 vCPUs (AMD EPYC).", "r²SCAN+D3 single point with band energies (10 atoms, 48 k-points, bands at 47 k-points): 11 s on 4 vCPUs (Intel Xeon).", "s-dftd3, D3 dispersion energies at several volumes (10 atoms): 1 s on 4 vCPUs (Intel Xeon).", "Together these used 7.2 vCPU-minutes."]}}